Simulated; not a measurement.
{"formula": "TlCrBr2F", "space_group": "P4/mmm", "property": "electric field gradients and quadrupole couplings", "method": {"name": "r²SCAN+U+rVV10 (U = 1 eV on Cr)", "program": "dft", "known_error": "In our tests on 74 crystals, none a known magnet or with a U, 83 quadrupole couplings lay typically 10% from the measured ones, but small ones can be far off, and in four salts with nearly degenerate d orbitals Fe's Mössbauer splittings were mostly 1.6 to 3 times too large."}, "notes": ["The gradients are for atoms at rest. Vzz is the tensor's principal value of largest size. A coupling is the size of eQVzz/h, for the isotope's tabulated quadrupole moment Q (Stone, IAEA, INDC(NDS)-0833, 2021).", "Spin–orbit coupling is left out, which can move the gradients at and beside Tl. In our tests it moved some heavy elements' by next to nothing, and Bi's in Bi₂Se₃ by over half.", "We haven't compared a gradient at Tl with measurement, so the known error doesn't cover it.", "The gradients are those of the magnetic state, whose order, uneven filling of the orbitals or slight distortion can give a site a gradient or an asymmetry that the structure's symmetry forbids. Where it makes a site's atoms differ, the largest is given. An NQR line leaves out the hyperfine field of that order, which would split it.", "The remaining notes are on the crystal's structure and ground state.", "r²SCAN+U+rVV10 can choose the wrong magnetic order, or give one to a crystal that really has none."], "caution": "Some of these results are doubtful; see the notes after them.", "values": {"sites": {"Tl": {"Vzz_1e21_V_per_m2": 0.51, "asymmetry": 0.0}, "Cr": {"Vzz_1e21_V_per_m2": 4.62, "asymmetry": 0.0, "isotope": "53Cr", "quadrupole_coupling_size_MHz": 16.8, "highest_NQR_line_MHz": 8.38}, "Br": {"Vzz_1e21_V_per_m2": 15.3, "asymmetry": 0.69, "Vzz_axis": "at right angles to c (towards a neighbouring Cr)", "isotope": "79Br", "quadrupole_coupling_size_MHz": 114, "highest_NQR_line_MHz": 61.4}, "F": {"Vzz_1e21_V_per_m2": 11.8, "asymmetry": 0.0}}}, "structure": {"cell": {"a": 5.475, "c": 3.914}, "sites": [["Tl", "1a", 0, 0, 0], ["Cr", "1d", 0.5, 0.5, 0.5], ["Br", "2e", 0, 0.5, 0.5], ["F", "1c", 0.5, 0.5, 0]], "relaxed_in": "r²SCAN+U+rVV10 (U = 1 eV on Cr)", "starting_structure": "a calculated one from the Alexandria database"}, "ground_state": {"method": "r²SCAN+U+rVV10", "program": "dft", "energy_above_hull_meV_per_atom": 10, "magnetic_order": "antiferromagnetic"}, "notes_on_the_results": {"notes": ["By Löwdin's projections, Br's p orbital along the axis of Vzz holds 1.78 electrons, and the two across it 1.83 each on average. These counts move charge from anions to cations, so they compare only between sites with like neighbours, and to about 0.03 electron. In our tests an imbalance of under 0.2 electron followed the gradient poorly.", "At Tl, Cr and F, a coarser mesh of k-points may change the gradient by up to a quarter, or by 0.04 × 10²¹ V/m² where it is small.", "The remaining notes are on the crystal's structure and ground state.", "The lowest calculated mixture of competing phases rests on the fitted energy of Cr, with which that metal's compounds are usually off by 0.1 eV for each of its atoms, and seldom by over 0.3. Alloys and other metal-rich compounds of Cr are left out in r²SCAN+U+rVV10, and one of them might lower the mixture.", "The Cr ions lie on a symmetry axis and, by a rough count from the net moment, may have their d level partly filled, and no run started from a Jahn–Teller distortion that alternates from ion to ion. So r²SCAN+U+rVV10 could have missed a gap that needs such a distortion, or an order of the orbitals or charges.", "The electrons with a U may settle in several states, and this is the lowest that a search found in this cell.", "The crystal comes out as a metal with its U, which suits insulators: a U favours moments, and an order of charges or orbitals that would open a gap can be missed."]}, "run_times": {"this_property": ["r²SCAN+U+rVV10 single point with electric field gradients, 2 runs (10 atoms, spin-polarised): 34 s (810 k-points) and 51 s (1,694 k-points) on 16 vCPUs (Intel Xeon).", "r²SCAN+U+rVV10 single point (10 atoms, 392 k-points, spin-polarised): 24 s on 16 vCPUs (Intel Xeon).", "Together these used 29 vCPU-minutes."]}}